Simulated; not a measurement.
{"formula": "Gd2H2IBr3", "space_group": "P3m1", "property": "effective masses", "method": {"name": "r²SCAN+rVV10 without spin–orbit coupling or phonons, as the bare bands' conductivity masses, averaged over each edge's carriers at 300 K", "program": "The DFT code and BoltzTraP2 26.3.1"}, "notes": ["A carrier's mass is the harmonic mean over directions.", "The distance to the next band is the least at one k-point, among the states within 0.1 eV of the edge.", "The masses are averaged over magnetic domains.", "Spin–orbit coupling on its heavy atoms can change the masses markedly.", "The moments are held in their order, which a real crystal may have lost at 300 K. Another order, even of nearly the same energy, can halve or double a heavy mass.", "Values are capped at 50 mₑ. A heavier mass is only rough, and the interpolation's noise can make it far too light.", "The remaining notes are on the crystal's structure and ground state.", "The gap of a halide in r²SCAN+rVV10 is typically 25 to 35% too narrow, by our tests.", "With spin–orbit coupling a gap in r²SCAN+rVV10 is usually too narrow, so it needn't be nearer the real one than the gap without.", "r²SCAN+rVV10 can choose the wrong magnetic order, or give one to a crystal that really has none."], "caution": "Some of these results are doubtful; see the notes after them.", "structure": {"cell": {"a": 3.906, "c": 14.34}, "sites": [["Gd", "1a", 0, 0, 0], ["Gd", "1a", 0, 0, 0.4834], ["H", "1b", "1/3", "2/3", 0.4836], ["H", "1c", "2/3", "1/3", 0.9974], ["I", "1b", "1/3", "2/3", 0.8489], ["Br", "1b", "1/3", "2/3", 0.1322], ["Br", "1c", "2/3", "1/3", 0.3508], ["Br", "1c", "2/3", "1/3", 0.6164]], "relaxed_in": "r²SCAN+rVV10", "starting_structure": "a calculated one from the Open Quantum Materials Database"}, "values": {"electron_mass_mₑ": "over 50", "electron_masses_by_direction_mₑ": {"in the ab plane": "over 50", "along c": "over 50"}, "electron_density_of_states_mass_mₑ": 24, "effective_density_of_conduction_states_at_300_K_per_cm3": 2.9e+21, "distance_to_the_next_conduction_band_of_its_spin_eV": 0.0, "hole_mass_mₑ": 2.3, "hole_masses_by_direction_mₑ": {"in the ab plane": 1.5, "along c": "over 50"}, "hole_density_of_states_mass_mₑ": 4.7, "effective_density_of_valence_states_at_300_K_per_cm3": 2.6e+20, "distance_to_the_next_valence_band_of_its_spin_eV": 0.0}, "ground_state": {"method": "r²SCAN+rVV10", "program": "dft", "energy_above_hull_meV_per_atom": 4, "magnetic_order": "antiferromagnetic"}, "notes_on_the_results": {"notes": ["Electrons: 79 mₑ in the ab plane and 21000 along c, with a harmonic mean of 120. Their density-of-states mass, with all bands and valleys, is 23.7 mₑ. At the edge's own wavevector, the next band of its spin lies 0.10 eV higher. Among the states within 0.1 eV of the edge, that vertical distance falls to zero.", "Holes: 1.54 mₑ in the ab plane and 110 along c, with a harmonic mean of 2.29. Their density-of-states mass, with all bands and valleys, is 4.74 mₑ. At the edge's own wavevector, the next band of its spin lies 0.03 eV lower. Among the states within 0.1 eV of the edge, that vertical distance falls to zero.", "The conduction bottom is probably gadolinium's empty 4f level, as it chiefly was in 161 of the 162 similar crystals with such heavy electrons whose edges we analysed. The electrons' masses then depend strongly on where that level falls, and in one repeat a second code's was nearly three times as heavy.", "The magnetic cell is twice as large as the crystal's primitive cell. That folds the bands, so the next band can be the same one, brought from another wavevector."], "on_the_method": {"known_error": "We have no test on magnets or on bands as narrow as its electrons', whose masses depend strongly on the functional, and whose real carriers often hop as small polarons."}}, "run_times": {"this_property": ["r²SCAN+rVV10 single point with band energies, 6 runs (16 atoms, 144 k-points, spin-polarised): from 26 s (bands at 1 k-point) to 2.8 min (bands at 320 k-points) on 16 vCPUs (Intel Xeon), summing to 9.0 min.", "BoltzTraP2, band interpolation and Boltzmann transport (16 atoms, 34 bands, 416 irreducible k-points): 8 s on 4 vCPUs (AMD EPYC).", "Together these used 2.4 vCPU-hours."]}}